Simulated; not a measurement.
{"formula": "V2Pd5Au", "space_group": "Pbam", "property": "Mössbauer parameters", "of": {"nucleus": "197Au"}, "method": {"name": "r²SCAN", "program": "dft", "known_error": "Those of linear gold(I) were 11 to 38% too small, and those of square-planar gold(III) up to 1.9 mm/s off, most of all where the measured one is near zero. These runs use the DFT code's usual PAW data, as the ground state did."}, "notes": ["The hyperfine field rests on the calculated magnetic order, leaves out its orbital and dipolar parts, which can be as large, and isn't given as a value. It has hardly been tested at this nucleus, and may be several times off.", "Spin–orbit coupling is left out, which can move the gradients at and beside Au. In our tests it moved some heavy elements' by next to nothing, and Bi's in Bi₂Se₃ by over half.", "The gradients are those of the magnetic state, whose order, uneven filling of the orbitals or slight distortion can give a site a gradient or an asymmetry that the structure's symmetry forbids.", "The line was fitted to shifts from −1.47 to +2.45 mm/s, so one outside that range may be further off.", "The remaining notes are on the crystal's structure and ground state.", "r²SCAN can give a metal moments that are too large, or that the real one lacks, and can choose the wrong order."], "structure": {"cell": {"a": 5.516, "b": 11.043, "c": 3.949}, "sites": [["V", "4g", 0.231, 0.1287, 0], ["Pd", "2b", 0, 0, 0.5], ["Pd", "4g", 0.2408, 0.3739, 0], ["Pd", "4h", 0.0089, 0.7513, 0.5], ["Au", "2d", 0, 0.5, 0.5]], "relaxed_in": "r²SCAN", "starting_structure": "a calculated one from the Alexandria database"}, "values": {"sites": {"Au": {"isomer_shift_mm_per_s": null, "quadrupole_splitting_mm_per_s": -1.24, "Vzz_1e21_V_per_m2": -11.7, "asymmetry": 0.01, "Vzz_axis": "at 43° to its shortest bond (to Pd)", "contact_hyperfine_field_T": null}}}, "ground_state": {"method": "r²SCAN", "program": "dft", "energy_above_hull_meV_per_atom": 2, "magnetic_order": "antiferromagnetic"}, "notes_on_the_results": {"notes": ["The parameters are for atoms at rest. Velocities are for the γ ray of 77.3 keV. The splitting has the sign of eQVzz, for the ground level's tabulated quadrupole moment Q of +547 mb (Stone, IAEA, INDC(NDS)-0833, 2021).", "At Au the isomer shift comes out as +2.73 mm/s.", "At Au the calculation gives a contact hyperfine field of zero.", "By Löwdin's projections in the DFT code, Au's d orbitals hold 9.65 electrons, and dxy + dx²−y² − (dxz + dyz)/2 − dz² is −0.02, with z along the axis of Vzz. These counts move charge from anions to cations, so they compare only between sites with like neighbours, and to about 0.03 electron. A positive imbalance makes Vzz more positive, but uneven p orbitals, which aren't counted, often outweigh it.", "The isomer shift is against a source in Pt, from the density at the nucleus by a straight line that is fitted to the measured shifts of 12 sites. It misses those by nearly a fifth of their range, so the shift isn't given as a value."]}, "run_times": {"this_property": ["r²SCAN single point with electric field gradients (32 atoms, 210 k-points, spin-polarised): 3.1 min on 16 vCPUs (Intel Xeon).", "r²SCAN single point with electric field gradients on a coarser k-mesh as a check (32 atoms, 108 k-points, spin-polarised): 4.2 min on 16 vCPUs (Intel Xeon).", "r²SCAN single point (32 atoms, 200 k-points, spin-polarised): 3.4 min on 16 vCPUs (Intel Xeon).", "Together these used 2.9 vCPU-hours."]}}